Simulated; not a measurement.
{"formula": "Ag3CrF8", "space_group": "C222", "property": "electric field gradients and quadrupole couplings", "method": {"name": "r²SCAN+U (U = 1 eV on Cr)", "program": "dft", "known_error": "In our tests on 74 crystals, none a known magnet or with a U, 83 quadrupole couplings lay typically 10% from the measured ones, but small ones can be far off, and in four salts with nearly degenerate d orbitals Fe's Mössbauer splittings were mostly 1.6 to 3 times too large."}, "notes": ["The gradients are for atoms at rest. Vzz is the tensor's principal value of largest size. A coupling is the size of eQVzz/h, for the isotope's tabulated quadrupole moment Q (Stone, IAEA, INDC(NDS)-0833, 2021). A site's number counts its element's sites in the structure's order.", "The remaining notes are on the crystal's structure and ground state.", "r²SCAN+U can choose the wrong magnetic order, or give one to a crystal that really has none."], "caution": "The crystal's structure or ground state is in some doubt; see the notes after the results.", "values": {"sites": {"Ag1": {"Vzz_1e21_V_per_m2": 14.3, "asymmetry": 0.29}, "Ag2": {"Vzz_1e21_V_per_m2": -7.61, "asymmetry": 0.38}, "Cr": {"Vzz_1e21_V_per_m2": 1.35, "asymmetry": 0.39, "Vzz_axis": "along b (towards a neighbouring F)", "isotope": "53Cr", "quadrupole_coupling_size_MHz": 4.89, "highest_NQR_line_MHz": 2.51}, "F1": {"Vzz_1e21_V_per_m2": -12.5, "asymmetry": 0.32}, "F2": {"Vzz_1e21_V_per_m2": -10.0, "asymmetry": 0.39}, "F3": {"Vzz_1e21_V_per_m2": 6.66, "asymmetry": 0.68}}}, "structure": {"cell": {"a": 5.58, "b": 10.526, "c": 6.645}, "sites": [["Ag", "2a", 0, 0, 0], ["Ag", "4k", 0.25, 0.25, 0.7492], ["Cr", "2d", 0, 0, 0.5], ["F", "4g", 0, 0.1993, 0], ["F", "4h", 0, 0.1822, 0.5], ["F", "8l", 0.229, 0.0086, 0.7058]], "relaxed_in": "r²SCAN+U (U = 1 eV on Cr)", "starting_structure": "a calculated one from the Alexandria database"}, "ground_state": {"method": "r²SCAN+U", "program": "dft", "energy_above_hull_meV_per_atom": 52, "magnetic_order": "antiferromagnetic"}, "notes_on_the_results": {"notes": ["By Löwdin's projections, Cr's d orbitals hold 4.03 electrons, and dxy + dx²−y² − (dxz + dyz)/2 − dz² is −0.04, with z along the axis of Vzz. These counts move charge from anions to cations, so they compare only between sites with like neighbours, and to about 0.03 electron. A positive imbalance makes Vzz more positive, but uneven p orbitals, which aren't counted, often outweigh it.", "At Ag1, Ag2, F1, F2 and F3, a coarser mesh of k-points may change the gradient by up to a quarter, or by 0.04 × 10²¹ V/m² where it is small.", "The gradients are those of the magnetic state, whose order, uneven filling of the orbitals or slight distortion can give a site a gradient or an asymmetry that the structure's symmetry forbids. Where it makes a site's atoms differ, the largest is given. Vzz runs from −7.61 to −3.29 at Ag2 and from +6.44 to +6.66 at F3. An NQR line leaves out the hyperfine field of that order, which would split it.", "The remaining notes are on the crystal's structure and ground state.", "In its magnetic order, a distortion strains the crystal by up to 1.2% and shifts atoms by up to 0.09 Å, which is averaged out in the structure that is given.", "The electrons with a U may settle in several states, and this is the lowest that a search found in this cell.", "The crystal comes out as a metal with its U, which suits insulators: a U favours moments, and an order of charges or orbitals that would open a gap can be missed."]}, "run_times": {"this_property": ["r²SCAN+U single point with electric field gradients, 2 runs (24 atoms, spin-polarised): 3.2 min (252 k-points) and 6.5 min (480 k-points) on 16 vCPUs (AMD EPYC).", "r²SCAN+U single point (24 atoms, 240 k-points, spin-polarised): 3.4 min on 16 vCPUs (AMD EPYC).", "Together these used 3.5 vCPU-hours."]}}